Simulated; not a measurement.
{"formula": "SrPdCl6", "space_group": "R-3m", "property": "effective masses", "method": {"name": "r²SCAN+rVV10 without spin–orbit coupling or phonons, as the bare bands' conductivity masses, averaged over each edge's carriers at 300 K", "program": "The DFT code and BoltzTraP2 26.3.1"}, "notes": ["A carrier's mass is the harmonic mean over directions.", "The distance to the next band is the least at one k-point, among the states within 0.1 eV of the edge.", "Coordinates of k are in the reciprocal axes of the conventional cell."], "caution": "Some of these results are doubtful; see the notes after them.", "values": {"electron_mass_mₑ": 0.41, "electron_masses_by_direction_mₑ": {"in the ab plane": 0.48, "along c": 0.32}, "electron_density_of_states_mass_mₑ": 2.8, "effective_density_of_conduction_states_at_300_K_per_cm3": 1.2e+20, "conduction_bottom_at": "zone-boundary point k = (0, 1, 0.5)", "distance_to_the_next_conduction_band_eV": 0.0, "hole_mass_mₑ": 1.7, "hole_masses_by_direction_mₑ": {"in the ab plane": 1.4, "along c": 3.6}, "hole_density_of_states_mass_mₑ": 1.8, "effective_density_of_valence_states_at_300_K_per_cm3": 6e+19, "valence_top_at": "Γ", "distance_to_the_next_valence_band_eV": 0.39}, "structure": {"cell": {"a": 9.48, "c": 7.606}, "sites": [["Sr", "3a", 0, 0, 0], ["Pd", "3b", 0, 0, 0.5], ["Cl", "18h", 0.1136, 0.8864, 0.6817]], "relaxed_in": "r²SCAN+rVV10", "starting_structure": "a calculated one, made by putting other elements into a structure from the Materials Project or the Crystallography Open Database and relaxing it with the learned potential PET-OMat"}, "ground_state": {"method": "r²SCAN+rVV10", "program": "dft", "energy_above_hull_meV_per_atom": 64, "magnetic_order": "none"}, "notes_on_the_results": {"notes": ["Two bands meet at the conduction bottom, to within 5 meV.", "The gap of these bands, 0.86 eV, is well under HSE06's with spin–orbit coupling, 1.75, so their edges may be other states than the real ones, or have other shapes.", "The remaining notes are on the crystal's structure and ground state.", "The crystal's relaxation moved far from the starting structure.", "The crystal lies 64 meV per atom above another structure of this formula, one from Alexandria in space group C2/c.", "In our tests on compounds of Rh, Ir, Pd, Pt or Au with oxygen or a halogen, so narrow a gap in r²SCAN+rVV10 was typically 45 to 65% narrower than HSE06's, which may itself be too wide."], "on_the_method": {"known_error": "These bands' gap is far from HSE06's, which our tests don't cover, and a light band's mass can then be off by a factor of two or more."}}, "run_times": {"this_property": ["r²SCAN+rVV10 single point with band energies (8 atoms, 5×5×5 k-mesh, bands at 44 k-points): 10 s on 4 vCPUs (AMD EPYC).", "r²SCAN+rVV10 single point with band energies, 5 runs (8 atoms, 5×5×5 k-mesh): from 8 s (bands at 252 k-points) to 14 s (bands at 210 k-points) on 16 vCPUs, summing to 49 s.", "BoltzTraP2, band interpolation and Boltzmann transport (8 atoms, 5 bands, 728 irreducible k-points): 26 s on 4 vCPUs (Intel Xeon).", "Together these used 15 vCPU-minutes."]}}